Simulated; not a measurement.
{"formula": "Y5MgAl4", "space_group": "P4/mmm", "property": "optical response and colour of a metal", "method": {"name": "r²SCAN", "program": "dft", "known_error": "In our tests on 21 metals, its reflectance near 633 nm missed the measured one by 4 percentage points in the median, but by 19 to 28 in copper, TiN and AuAl₂, and in an earlier test by 38 in VN."}, "notes": ["The spectrum is that of independent particles, without local fields or spin–orbit coupling. The free electrons' damping isn't calculated, but taken as 0.1 eV. The transitions between bands are smeared by 0.1 eV, and their lifetimes, which would smooth peaks and dips, are left out.", "A reflectance is a flat surface's at normal incidence, and the colour is that of its mirror reflection in daylight. They and ε are means over polarisations. The film is free-standing and has that mean ε, and the sunlight is AM1.5G. The sphere is far smaller than the wavelength, and a value for a range is a mean over photon energy.", "The lowest plasmon is taken as the first energy at which ε₁ rises through zero with an ε₂ under 2, or under 5 if that zero is sharp. The strongest peak of energy loss can lie far higher. Over 8 eV ε₁ often grazes zero, so the plasmon can be many eV wide, and another zero could have counted. Its energy hasn't been tested against measurement."], "structure": {"cell": {"a": 3.642, "c": 18.218}, "sites": [["Y", "1a", 0, 0, 0], ["Y", "2g", 0, 0, 0.1951], ["Y", "2g", 0, 0, 0.3912], ["Mg", "1d", 0.5, 0.5, 0.5], ["Al", "2h", 0.5, 0.5, 0.0974], ["Al", "2h", 0.5, 0.5, 0.2949]], "relaxed_in": "r²SCAN", "starting_structure": "a calculated one from the Alexandria database"}, "values": {"unscreened_plasma_energy_of_free_electrons_eV": 2.95, "least_unscreened_plasma_energy_over_polarisations_eV": 2.15, "polarisation_of_plasmon_and_onset": "across c", "lowest_plasmon_eV": 13.17, "interband_onset_eV": null, "reflectance_percent": {"450 nm": 58, "550 nm": 60, "633 nm": 61, "650 nm": 61}, "permittivity_at_633_nm": {"ε1": -3.2, "ε2": 28}, "interband_ε2": {"0.5 eV": 16, "0.75 eV": 13, "1 eV": 23, "1.25 eV": 30, "1.5 eV": 40, "2 eV": 27, "3 eV": 13, "5 eV": 4.0}, "plasmonic_quality_−ε1/ε2_at_633_nm": 0.11, "colour_CIELAB": {"L*": 82, "a*": 0, "b*": 1, "C*": 2}, "sunlight_absorbed_by_an_opaque_piece_percent": 42, "daylight_through_a_10_nm_film_percent": 18, "width_of_hyperbolic_range_eV": 0.0, "absorption_of_a_small_sphere_in_water_um2_per_um3": {"400 to 700 nm": 14, "700 to 1350 nm": 3.1}, "mean_interband_ε2_from_800_to_2500_nm": 25}, "ground_state": {"method": "r²SCAN", "program": "dft", "energy_above_hull_meV_per_atom": 33, "magnetic_order": "none"}, "notes_on_the_results": {"notes": ["The free electrons' plasma energy is 2.95 eV (3.3 across c and 2.1 along c). The plasmon is given for light polarised across c, where the crystal conducts best. That polarisation's ε₁ first rises through zero at 0.59 eV, but with an ε₂ of 18 that is too damped to count as a plasmon. The lowest zero that is sharp, or has little loss, is the plasmon at 13.17 eV.", "Up to 8 eV, the mean ε₂ of the transitions between bands has local peaks of 42 at 1.4 eV and 5.8 at 6.6 eV. For light polarised across c, the ε₂ of the transitions between bands is already over 1 at 0.3 eV, the lowest energy that is looked at, so no onset is given. A clear window, in which it stays under 1 just above the plasmon, is looked for only where the plasmon lies under 5 eV.", "The absorption of a small sphere of it in water has no strong, clear peak between 0.5 and 5 eV, but rises to 126 μm² per μm³ by 5 eV. The sphere's plasmon needs ε₁ near −3.5 and a small ε₂."]}, "run_times": {"this_property": ["r²SCAN single point with independent-particle optics (10 atoms, 288 k-points, 135 bands, k·p interpolation between the k-points): 1.8 min on 4 vCPUs (AMD EPYC)."]}}